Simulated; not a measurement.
{"formula": "IrIn3", "space_group": "P4_2/mnm", "property": "plasma frequency and Fermi velocity", "method": {"name": "r²SCAN", "program": "The DFT code and BoltzTraP2 26.3.1", "known_error": "In our tests on 28 metals, its plasma frequencies missed the measured ones by 13% in the median and were mostly too high, most of all in the magnets Fe and FeSn, at 1.7 and 2.6 times the measured."}, "notes": ["BoltzTraP2 interpolated the bands from 164 irreducible k-points. The sums over the Fermi surface are at 300 K, without spin–orbit coupling. The plasma frequency is Drude's, unscreened. All electrons are taken to have one mean free path λ, which isn't calculated. Correlations that make electrons heavier are left out."], "structure": {"cell": {"a": 7.037, "c": 7.265}, "sites": [["Ir", "4f", 0.158, 0.158, 0], ["In", "4c", 0, 0.5, 0], ["In", "8j", 0.35, 0.35, 0.2574]], "relaxed_in": "r²SCAN", "starting_structure": "a calculated one from the Materials Project"}, "values": {"plasma_frequency_eV": 2.12, "rms_fermi_velocity_1e5_m_per_s": 4.46, "resistivity_times_mean_free_path_1e-16_ohm_m2": 51.2, "lowest_plasma_frequency_eV": 2.03, "highest_plasma_frequency_eV": 2.27, "resistivity_times_mean_free_path_along_best_axis_1e-16_ohm_m2": 43.1, "resistivity_times_mean_free_path_along_worst_axis_1e-16_ohm_m2": 56.5}, "ground_state": {"method": "r²SCAN", "program": "dft", "energy_above_hull_meV_per_atom": 0, "magnetic_order": "none"}, "notes_on_the_results": {"notes": ["The plasma frequency is 2.03 eV in the ab plane and 2.27 along c, with a root mean square of 2.12.", "The resistivity times λ is 56.5 × 10⁻¹⁶ Ω m² in the ab plane and 43.1 along c, with a harmonic mean of 51.2."]}, "run_times": {"this_property": ["r²SCAN single point with band energies, 5 runs (16 atoms, 128 k-points): from 7 s (bands at 30 k-points) to 54 s (bands at 320 k-points) on 16 vCPUs (AMD EPYC), summing to 2.6 min.", "BoltzTraP2, band interpolation and Boltzmann transport, 3 runs (16 atoms, 6 bands): from 2 s (30 irreducible k-points) to 3 s (164 irreducible k-points) on 4 vCPUs (AMD EPYC), summing to 7 s.", "Together these used 42 vCPU-minutes."]}}